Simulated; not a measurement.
{"formula": "Co4Zn5", "space_group": "I4/mmm", "property": "magnetocrystalline anisotropy and orbital moments", "method": {"name": "r²SCAN with spin–orbit coupling, in the projected form, by second variation, summed by tetrahedra, without the spins' canting", "program": "dft", "known_error": "On 20 ferromagnetic metals in our tests, given their measured structures and orders, it had the measured easy direction for 16 and the anisotropy constant within a factor of two for 10, but another order can reverse its sign. r²SCAN has no unique form for spins that can tilt. On 60 random magnets with small cells, in the DFT code but with smearing, older PAW data and coarser k-meshes, the spin–orbit part in its multicollinear form, which we trust less, differed from the projected form's by a median of 21%, and had the other sign for 6."}, "notes": ["The anisotropy is for 0 K, and includes the dipolar energy. We haven't tested the orbital moments against measurements.", "An element's sites are numbered as they come in the structure.", "The remaining notes are on the crystal's structure and ground state.", "r²SCAN puts the magnetic metals Cr, Fe and Co too low in energy beside many of their compounds, so one that has been made can seem unstable, most of all where that element is among its competing phases.", "r²SCAN can give a metal moments that are too large, or that the real one lacks, and can choose the wrong order."], "caution": "Some of these results are doubtful; see the notes after them.", "values": {"anisotropy_constant_MJ_per_m3": 0.017, "anisotropy_energy_meV_per_magnetic_atom": 0.003, "easy_axis": "c", "direction_is_clear_of_the_k_point_error": false, "spin_magnetisation_T": 0.66, "orbital_moments_μB": {"spins along c": {"Co": 0.068, "Zn1": -0.002}, "spins along a": {"Co": 0.075, "Zn1": -0.001}}}, "structure": {"cell": {"a": 7.737, "c": 3.691}, "sites": [["Co", "8i", 0.3385, 0, 0], ["Zn", "2a", 0, 0, 0], ["Zn", "8h", 0.3298, 0.3298, 0]], "relaxed_in": "r²SCAN", "starting_structure": "a calculated one from the Alexandria database"}, "ground_state": {"method": "r²SCAN", "program": "dft", "energy_above_hull_meV_per_atom": 66, "magnetic_order": "ferromagnetic"}, "notes_on_the_results": {"notes": ["Spin–orbit coupling is added to the collinear state by second variation. In r²SCAN the spin moments within atomic spheres are Co 1.67, Zn1 −0.03 μB.", "The easy axis comes out as c. Spins at right angles to it, along a, cost 0.0030 meV per magnetic atom more, so K = 0.0173 MJ/m³, to within about 0.0328 from the k-points and how they are summed. K is too near its error, so which direction is easier isn't settled.", "In meV per magnetic atom, the energy along a less that along c is made of −0.0013 from spin–orbit coupling in second variation with smearing, −0.0060 from removing the smearing and +0.0103 from the dipolar fields between the atoms (without a sample's shape). Half the change in each element's spin–orbit energy is Co −0.0066, Zn +0.0067. That splits what two elements cause together equally between them, and would add up to the first part if second order were exact. Here the shares add up to +0.0001, which is far from it, so they are at best a rough guide to which element causes the anisotropy.", "Orbital moments are means over a site's atoms, projected on orthogonalised (Löwdin) atomic orbitals, in second variation, and positive where parallel to the atom's spin.", "The anisotropy field 2|K|/M would be 0.066 T and the hardness 0.22, but no field, magnetic hardness or energy product is given as a value, since K's sign isn't settled.", "The elements' parts nearly cancel, so second variation may be far off a self-consistent result.", "The dipolar part is summed over the spin density of the run without spin–orbit coupling. It leaves out each atom's field on itself, taking an atom to be all the points that lie nearest to it. With touching spheres as the atoms, it would be +0.0101 meV per magnetic atom, in place of +0.0103.", "In its projected form, r²SCAN sees the spin density only along the direction that is being tested, so a tilt of the spins away from that direction has no exchange field. Symmetry lets the spins cant when they lie along some of these directions. The projected form leaves out the energy of that canting, which can exceed the whole anisotropy, and reverse its sign.", "By the DFT code's own check, second variation's spin–orbit part may be off even in sign, through terms of higher order in the coupling or too coarse a k-mesh.", "The finest k-mesh has 2,880 points. The directions' energies are summed on it by tetrahedra, which have no smearing but converge more slowly with the k-mesh. The density, the spin and orbital moments and the elements' shares have a Gaussian smearing of 0.1 eV. The PAW data and the cutoff, of 561 eV, are the defaults of the DFT code."]}, "run_times": {"this_property": ["r²SCAN single point (9 atoms, 360 k-points, spin-polarised): 20 s on 4 vCPUs (Intel Xeon).", "NumPy and SciPy, dipolar sum over the spin density: 6 s on 4 vCPUs (Intel Xeon).", "r²SCAN single point with force-theorem magnetic anisotropy, continued from the converged state (9 atoms, 360 k-points, 2,880-point k-mesh for the non-self-consistent bands, spin-polarised): 2.8 min on 4 vCPUs (Intel Xeon).", "Together these used 13 vCPU-minutes."]}}